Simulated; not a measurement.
{"formula": "BaZnOSe", "space_group": "Cmcm", "property": "Bader charges", "method": {"name": "r²SCAN, with Bader's analysis of the density", "program": "our DFT code", "known_error": "In our tests on over 100 crystals, our DFT code's and VASP's mean charges of an element differed by 0.01 e in the median, and by about 0.3 e at most, in perchlorates, where our DFT code's match a calculation with all the electrons."}, "notes": ["A Bader charge is not an oxidation state: in a salt it's usually smaller, and in an alloy it also counts how the atoms share the space.", "Our own script averages the atoms' charges, and gives any maximum of the density on a bond between two like atoms of a non-metal or metalloid to those atoms.", "The remaining notes are on the crystal's structure and ground state.", "The gap of an oxide of Zn, Cd, In or tetravalent Sn in r²SCAN is often half the real one."], "values": {"mean_charges_e": {"Ba": 1.51, "Zn": 0.99, "O": -1.39, "Se": -1.12}, "mean_basin_volumes_Å3": {"Ba": 24.8, "Zn": 12.1, "O": 15.0, "Se": 31.9}}, "structure": {"cell": {"a": 4.082, "b": 13.255, "c": 6.187}, "sites": [["Ba", "4c", 0, 0.3977, 0.25], ["Zn", "4c", 0, 0.0932, 0.25], ["O", "4a", 0, 0, 0], ["Se", "4c", 0, 0.6934, 0.25]], "relaxed_in": "r²SCAN", "starting_structure": "a calculated one from the Open Quantum Materials Database"}, "ground_state": {"method": "r²SCAN", "program": "our DFT code", "energy_above_hull_meV_per_atom": 25, "magnetic_order": "none"}, "run_times": {"this_property": ["Our DFT code, r²SCAN single point with Bader charges (8 atoms, 216 k-points): 13 s on 4 vCPUs (AMD EPYC)."]}}